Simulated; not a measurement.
{"formula": "CaCoB", "space_group": "P4/nmm", "property": "electric field gradients and quadrupole couplings", "method": {"name": "r²SCAN+rVV10", "program": "dft", "known_error": "In our tests on 74 crystals, 83 quadrupole couplings of various elements lay typically 10% from the measured ones, and within 25% four times in five, though small ones can be far off."}, "notes": ["The gradients are for atoms at rest. Vzz is the tensor's principal value of largest size. A coupling is the size of eQVzz/h, for the isotope's tabulated quadrupole moment Q (Stone, IAEA, INDC(NDS)-0833, 2021)."], "caution": "Some of these results are doubtful; see the notes after them.", "values": {"sites": {"Ca": {"Vzz_1e21_V_per_m2": -2.61, "asymmetry": 0.0, "isotope": "43Ca", "quadrupole_coupling_size_MHz": 2.58, "highest_NQR_line_MHz": 0.552}, "Co": {"Vzz_1e21_V_per_m2": 2.93, "asymmetry": 0.0, "isotope": "59Co", "quadrupole_coupling_size_MHz": 29.7, "highest_NQR_line_MHz": 6.37}, "B": {"Vzz_1e21_V_per_m2": 0.91, "asymmetry": 0.0, "Vzz_axis": "along c", "isotope": "11B", "quadrupole_coupling_size_MHz": 0.894, "highest_NQR_line_MHz": 0.447}}}, "structure": {"origin_choice": 2, "cell": {"a": 3.558, "c": 8.015}, "sites": [["Ca", "2c", 0.25, 0.25, 0.291], ["Co", "2a", 0.75, 0.25, 0], ["B", "2c", 0.25, 0.25, 0.8957]], "relaxed_in": "r²SCAN+rVV10", "starting_structure": "a calculated one, made by putting other elements into a structure from the Materials Project or the Crystallography Open Database and relaxing it with the learned potential PET-OMat"}, "ground_state": {"method": "r²SCAN+rVV10", "program": "dft", "energy_above_hull_meV_per_atom": 0, "magnetic_order": "none"}, "notes_on_the_results": {"notes": ["By Löwdin's projections, B's p orbital along the axis of Vzz holds 0.91 electrons, and the two across it 0.93 each on average. These counts move charge from anions to cations, so they compare only between sites with like neighbours, and to about 0.03 electron. In our tests an imbalance of under 0.2 electron followed the gradient poorly.", "At Ca and Co, a coarser mesh of k-points may change the gradient by up to a quarter, or by 0.04 × 10²¹ V/m² where it is small.", "The remaining notes are on the crystal's structure and ground state.", "The ground state's bands, in r²SCAN+rVV10, touch or overlap only slightly, and that functional can close a real gap."]}, "run_times": {"this_property": ["r²SCAN+rVV10 single point with electric field gradients (6 atoms, 3,888 k-points): 10 s on 16 vCPUs (AMD EPYC).", "r²SCAN+rVV10 single point with electric field gradients (6 atoms, 1,800 k-points): 18 s on 4 vCPUs (AMD EPYC).", "r²SCAN+rVV10 single point (6 atoms, 864 k-points): 17 s on 4 vCPUs (AMD EPYC).", "Together these used 5.0 vCPU-minutes."]}}